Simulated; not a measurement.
{"formula": "Ni4ZnSn", "space_group": "C2/m", "property": "plasma frequency and Fermi velocity", "method": {"name": "r²SCAN", "program": "The DFT code and BoltzTraP2 26.3.1", "known_error": "In our tests on 28 metals, its plasma frequencies missed the measured ones by 13% in the median and were mostly too high, most of all in the magnets Fe and FeSn, at 1.7 and 2.6 times the measured."}, "notes": ["BoltzTraP2 interpolated the bands from 6343 irreducible k-points. The sums over the Fermi surface are at 300 K, without spin–orbit coupling. The plasma frequency is Drude's, unscreened. All electrons are taken to have one mean free path λ, which isn't calculated. Correlations that make electrons heavier are left out."], "structure": {"cell": {"a": 8.24, "b": 3.512, "c": 5.416, "beta": 109.03}, "sites": [["Ni", "4i", 0.3293, 0, 0.1537], ["Ni", "4i", 0.3339, 0, 0.6804], ["Zn", "2a", 0, 0, 0], ["Sn", "2c", 0, 0, 0.5]], "relaxed_in": "r²SCAN", "starting_structure": "a calculated one from the Alexandria database"}, "values": {"plasma_frequency_eV": 5.12, "rms_fermi_velocity_1e5_m_per_s": 4.48, "resistivity_times_mean_free_path_1e-16_ohm_m2": 8.98, "lowest_plasma_frequency_eV": 4.54, "highest_plasma_frequency_eV": 5.71, "resistivity_times_mean_free_path_along_best_axis_1e-16_ohm_m2": 7.39, "resistivity_times_mean_free_path_along_worst_axis_1e-16_ohm_m2": 10.7}, "ground_state": {"method": "r²SCAN", "program": "dft", "energy_above_hull_meV_per_atom": 104, "magnetic_order": "none"}, "notes_on_the_results": {"notes": ["The plasma frequency is 5.71 eV at 5° from a, 5.05 along b and 4.54 at 5° from the normal to the ab plane, with a root mean square of 5.12. On their own k-mesh, these sums have 0.62 states per eV and atom at the Fermi level.", "The resistivity times λ is 7.39 × 10⁻¹⁶ Ω m² at 7° from a, 9.49 along b and 10.7 at 7° from the normal to the ab plane, with a harmonic mean of 8.98."]}, "run_times": {"this_property": ["r²SCAN single point with band energies (6 atoms, 648 k-points, bands at 262 k-points): 26 s on 4 vCPUs (Intel Xeon).", "r²SCAN single point with band energies, 10 runs (6 atoms, 648 k-points): from 8 s (bands at 741 k-points) to 23 s (bands at 1,586 k-points) on 16 vCPUs (Intel Xeon), summing to 2.6 min.", "BoltzTraP2, band interpolation and Boltzmann transport, 3 runs (6 atoms, 7 bands): from 10 s (262 irreducible k-points) to 24 s (2,018 irreducible k-points) on 4 vCPUs (AMD EPYC), summing to 44 s.", "BoltzTraP2, band interpolation and Boltzmann transport (6 atoms, 7 bands, 6,343 irreducible k-points): 1.7 min on 32 vCPUs (Intel Xeon).", "Together these used 1.7 vCPU-hours."]}}